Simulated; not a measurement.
{"formula": "MnAu", "space_group": "P4/mmm", "property": "relaxed structure and formation energy", "method": {"name": "r²SCAN", "program": "our DFT code", "known_error": "On magnetic metals in our tests, it missed measured formation enthalpies by 0.08 eV per atom and volumes by 2% on average. Its competing phases and elements may have used one too. Put on one zero, their energies agreed within 0.13 meV per atom in nine of ten, but about one magnetic run in fifty ended in another state."}, "notes": ["A learned potential took the relaxation's first steps, and DFT finished it. No distortion of lower symmetry was looked for, except any that an order of spins or orbitals brings, so the crystal may be unstable against one.", "The values with spin–orbit coupling rest on a further run, with no atom moved and the spins started along c. All the others leave it out. In our tests on six compounds, our DFT code and VASP differed by 0.01 eV per atom on average in the coupling's effect on the formation energy.", "The hull is built from a list of measured and predicted phases of these elements, in the same method. Most of those were relaxed by a learned potential and then loosely by DFT, which in a few left the potential's cell as it was.", "In our tests the cohesive energies of 22 transition metals missed by 0.4 eV per atom on average, and a compound carries its elements' errors in proportion.", "The states at the Fermi level are averaged over about 0.1 eV.", "The formation energy is relative to antiferromagnetic δ-Mn (lower in r²SCAN than its usual form) and fcc Au.", "r²SCAN can give a metal moments that are too large, or that the real one lacks, and can choose the wrong order.", "r²SCAN's large moments on Mn made several metals' volumes over 5% too large in our tests."], "structure": {"cell": {"a": 3.283, "c": 3.052}, "sites": [["Mn", "1a", 0, 0, 0], ["Au", "1d", 0.5, 0.5, 0.5]], "relaxed_in": "r²SCAN", "before_relaxation": {"source": "a calculated one from the Materials Project", "space_group": "Pm-3m", "cell": {"a": 3.208}, "sites": [["Mn", "1a", 0, 0, 0], ["Au", "1b", 0.5, 0.5, 0.5]]}}, "values": {"formation_energy_eV_per_atom": -0.345, "energy_above_hull_meV_per_atom": 0, "cohesive_energy_eV_per_atom": 3.67, "band_gap_eV": 0.0, "states_at_fermi_level_per_eV_per_atom": 0.34, "unenhanced_sommerfeld_coefficient_mJ_per_K2_per_mol_of_atoms": 0.81, "density_g_per_cm3": 12.72, "volume_Å3_per_atom": 16.45, "magnetic_order": "antiferromagnetic", "kind_of_order_is_decided_in_this_method": true, "net_moment_μB_per_formula_unit": 0.0, "formation_energy_with_spin_orbit_eV_per_atom": -0.362, "band_gap_with_spin_orbit_eV": 0.0, "states_at_fermi_level_with_spin_orbit_per_eV_per_atom": 0.34, "dimensions_of_bonding": 3, "is_polar": false, "nearest_neighbours_Å": {"Mn–Au": 2.78}, "neighbours": {"Mn": "8 Au at 2.78 Å and 2 Mn at 3.05 Å", "Au": "8 Mn at 2.78 Å and 2 Au at 3.05 Å"}, "lowest_mixture_of_other_formulas": [{"formula": "Mn2Au3", "space_group": "I4/mmm", "share_of_atoms": 0.625, "formation_energy_eV_per_atom": -0.326, "structure_is_from": "Alexandria"}, {"formula": "Mn2Au", "space_group": "I4/mmm", "share_of_atoms": 0.375, "formation_energy_eV_per_atom": -0.344, "structure_is_from": "the Materials Project"}], "energy_above_that_mixture_meV_per_atom": -12}, "measured": ["The measured melting point is 1533 K, from an assessed phase diagram (assessed by the Alloy Phase Diagram Program).", "Measured on AuMn (phase not stated): band gap 0 eV (metallic, no gap)."], "notes_on_the_results": {"notes": ["The crystal's relaxation began in space group Pm-3m with 2 atoms in the primitive cell, and didn't keep that symmetry.", "No other structure of this formula was found to lie lower.", "The relaxed crystal is itself among the listed phases, one from the Materials Project, and the Materials Project or the COD lists a sample in that entry's space group, which needn't be the relaxed crystal's."]}, "run_times": {"relaxation_and_ground_state": ["Our DFT code, r²SCAN single point, 8 runs (spin-polarised): from 5 s (2 atoms, 256 k-points) to 13 s (4 atoms, 1,728 k-points, light settings) on 4 vCPUs (AMD EPYC), summing to 64 s.", "Our DFT code, r²SCAN relaxation, 3 runs (spin-polarised): from 11 s (2 atoms, 2,916 k-points, 4 steps) to 25 s (4 atoms, 512 k-points, 8 steps) on 4 vCPUs, summing to 48 s.", "Our DFT code, r²SCAN relaxation (4 atoms, 3,150 k-points, spin-polarised, 5 steps): 14 s on 16 vCPUs (AMD EPYC).", "Our DFT code, r²SCAN single point with band energies (4 atoms, 3,150 k-points, bands at 288 k-points, spin-polarised): 12 s on 16 vCPUs (AMD EPYC).", "Our DFT code, r²SCAN single point with density of states (4 atoms, 2,250 k-points, spin-polarised): 21 s on 4 vCPUs (AMD EPYC).", "Our DFT code, r²SCAN+SOC single point with density of states (4 atoms, 2,250 k-points): 72 s on 16 vCPUs (AMD EPYC).", "Together these used 35 vCPU-minutes."]}}